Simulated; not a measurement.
{"formula": "CaAs2S4", "space_group": "P1", "property": "dielectric response", "method": {"name": "r²SCAN perturbation theory for the field, and r²SCAN+rVV10 finite displacements for the vibrations, at 0 K", "program": "dft", "known_error": "In our tests against measurements, in r²SCAN, electronic permittivities of main-group and closed-shell compounds were typically 4% too high (65 crystals), and static ones from 20 to 40 were 16% off (20, mostly measured at room temperature)."}, "notes": ["In our tests on crystals that have gaps under 1.5 eV and no Pb or Bi, the electronic permittivity was up to 40% off.", "The indices and the reflectance, at normal incidence, hold well below the gap and above the vibrations, and the polarisability is by Clausius and Mossotti's relation. A single permittivity is a mean over directions, and the single index and the reflectance follow from the mean electronic permittivity. The principal indices are listed lowest first, and the birefringence is their spread.", "Tensors have x along a and y in the plane of a and b, and a Born tensor is that of the atom at its site's listed position, with a row for each direction of the field. An element's sites are numbered in the structure's order.", "The listed frequencies are harmonic, at Γ and transverse, with each degenerate set given once. Stability away from Γ wasn't calculated.", "The static permittivity is for a cell that keeps its shape, so it leaves out any part from a piezoelectric strain.", "The remaining notes are on the crystal's structure and ground state.", "The gap in r²SCAN+rVV10 is typically 20 to 30% too narrow, by our tests."], "caution": "Some of these results are doubtful; see the notes after them.", "values": {"static_permittivity": 20.2, "electronic_permittivity": 7.25, "ionic_permittivity": 12.9, "refractive_index": 2.69, "principal_refractive_indices": [2.329, 2.73, 2.98], "birefringence": 0.652, "reflectance_below_the_gap": 0.21, "electronic_polarisability_Å3_per_formula_unit": 26.6, "static_permittivity_tensor": [[17.5, -1.99, 7.4], [-1.99, 8.5, -4.3], [7.4, -4.3, 34.6]], "electronic_permittivity_tensor": [[8.68, -0.53, 0.34], [-0.53, 5.56, -0.4], [0.34, -0.4, 7.51]], "born_charges_e": [{"site": "Ca", "mean": 2.61, "tensor": [[2.77, 0.17, -0.29], [0.01, 2.24, -0.27], [-0.2, 0.28, 2.81]]}, {"site": "As1", "mean": 2.78, "tensor": [[2.67, -0.86, 1.81], [-0.75, 1.93, -0.1], [0.67, 0.83, 3.73]]}, {"site": "As2", "mean": 2.38, "tensor": [[3.03, -0.35, -0.95], [-0.31, 1.97, -0.37], [0.25, -1.69, 2.14]]}, {"site": "S1", "mean": -1.66, "tensor": [[-0.95, 0.69, -0.08], [0.23, -2.22, 0.27], [0.07, 0.05, -1.79]]}, {"site": "S2", "mean": -2.01, "tensor": [[-1.78, 0.14, -0.36], [0.19, -2.0, 0.49], [-0.45, 0.76, -2.24]]}, {"site": "S3", "mean": -1.74, "tensor": [[-2.52, 0.29, 0.78], [0.38, -0.5, 0.17], [0.31, 0, -2.18]]}, {"site": "S4", "mean": -2.36, "tensor": [[-3.21, -0.09, -0.91], [0.25, -1.41, -0.19], [-0.65, -0.23, -2.46]]}], "infrared_active_frequencies_cm-1": [71, 101, 107, 115, 121, 128, 134, 172, 184, 198, 242, 257, 272, 286, 291, 338, 374, 413], "permittivity_that_each_adds": [7.39, 0.34, 0.12, 0.64, 0.34, 0.26, 0.55, 0.08, 0.87, 0.05, 0.41, 0.25, 1.08, 0.04, 0.09, 0.19, 0.12, 0.12], "other_optical_frequencies_cm-1": [], "highest_polar_longitudinal_frequency_cm-1": 431}, "structure": {"cell": {"a": 5.497, "b": 5.642, "c": 5.742, "alpha": 103.72, "beta": 107.04, "gamma": 91.25}, "sites": [["Ca", "1a", 0, 0, 0], ["As", "1a", 0.2275, 0.7159, 0.5678], ["As", "1a", 0.5769, 0.5596, 0.1315], ["S", "1a", 0.1615, 0.0894, 0.5517], ["S", "1a", 0.5259, 0.9359, 0.0791], ["S", "1a", 0.638, 0.6235, 0.5507], ["S", "1a", 0.9973, 0.5243, 0.1238]], "relaxed_in": "r²SCAN+rVV10", "starting_structure": "a calculated one from the Alexandria database"}, "ground_state": {"method": "r²SCAN+rVV10", "program": "dft", "energy_above_hull_meV_per_atom": 77, "magnetic_order": "none"}, "notes_on_the_results": {"notes": ["The least direct gap is only 1.49 eV in r²SCAN+rVV10, whose gaps are usually too narrow, so the electronic permittivity and the figures that grow with it may be too large. In our tests r²SCAN's ε∞ was 7% above measurement in GaAs, but 29% in Cu₂O, whose band edge has d states.", "Of the 12.9 that the ions add to the mean permittivity, 7.39 comes from the vibration at 71 cm⁻¹ (kinetic energy 48% As and 43% S) and 1.08 from that at 272 cm⁻¹ (67% S and 27% As). The polar vibrations' mean frequency, weighted by what each adds and taken over inverse squares, is 88 cm⁻¹.", "The lowest optical vibration's kinetic energy is 48% As and 43% S, and the highest one's 74% S and 26% As."]}, "run_times": {"this_property": ["r²SCAN+rVV10 finite-difference Γ-point phonons with their ground state (7 atoms, 144 k-points): 3.5 min on 16 vCPUs (Intel Xeon).", "r²SCAN DFPT permittivity and Born charges with their ground state (7 atoms, 144 k-points, 336-point k-mesh for the density and further k-points of its own for the field's response): 2.2 min on 16 vCPUs (Intel Xeon).", "Together these used 90 vCPU-minutes."]}}